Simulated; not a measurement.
{"formula": "BaY(BO3)2", "space_group": "C2/c", "property": "relaxed structure and formation energy", "method": {"name": "r²SCAN", "program": "dft", "known_error": "On oxides and halides in our tests, it missed measured formation enthalpies by 0.07 eV per atom and volumes by 1% on average. Its competing phases and elements may have used any of our builds. Put on one zero, their energies agreed within 0.13 meV per atom in nine of ten, but about one magnetic run in fifty ended in another state."}, "notes": ["A learned potential took the relaxation's first steps, and DFT finished it. No distortion of lower symmetry was looked for, except any that an order of spins or orbitals brings, so the crystal may be unstable against one.", "The hull is built from a list of measured and predicted phases of these elements, in the same method. Most of those were relaxed by a learned potential and then loosely by DFT, which in a few left the potential's cell as it was.", "In our tests the cohesive energies of 22 transition metals missed by 0.4 eV per atom on average, and a compound carries its elements' errors in proportion.", "A label such as O1 counts that element's sites, in the structure's order.", "The formation energy is relative to bcc Ba, hcp Y (ferromagnetic in r²SCAN, unlike the real metal; the moments lower that metal by about 40 meV per Y atom), α-rhombohedral B and O₂ molecules.", "Our list of phases has no other structure of this formula, so none was compared.", "r²SCAN can give a metal moments that are too large, or that the real one lacks, and can choose the wrong order."], "caution": "Some of these results are doubtful; see the notes after them.", "values": {"formation_energy_eV_per_atom": -2.939, "energy_above_hull_meV_per_atom": 103, "cohesive_energy_eV_per_atom": 6.5, "band_gap_eV": 0.0, "states_at_fermi_level_per_eV_per_atom": 0.25, "unenhanced_sommerfeld_coefficient_mJ_per_K2_per_mol_of_atoms": 0.58, "density_g_per_cm3": 4.27, "volume_Å3_per_atom": 13.38, "magnetic_order": "ferromagnetic", "kind_of_order_is_decided_in_this_method": false, "net_moment_μB_per_formula_unit": 1.0, "dimensions_of_bonding": 3, "is_polar": false, "nearest_neighbours_Å": {"B–O": 1.36, "Y–O": 2.27, "Ba–O": 2.68}, "neighbours": {"Ba": "10 O at 2.68 to 3.15 Å", "Y": "8 O at 2.27 to 2.50 Å", "B": "3 O (2 at 1.36 and 1 at 1.38 Å)", "O1": "1 B at 1.38 Å, 2 Y at 2.27 and 2.49 Å and 1 Ba at 2.83 Å", "O2": "1 B at 1.36 Å, 1 Y at 2.30 Å and 2 Ba at 2.92 and 3.15 Å", "O3": "1 B at 1.36 Å, 1 Y at 2.50 Å and 2 Ba at 2.68 and 2.83 Å"}, "shortest_distances_of_other_pairs_Å": {"Ba–B": 3.1, "Y–Y": 3.86}, "lowest_mixture_of_other_formulas": [{"formula": "Ba3Y(BO3)3", "space_group": "P6_3cm", "share_of_atoms": 0.4, "formation_energy_eV_per_atom": -3.166, "structure_is_from": "the Materials Project"}, {"formula": "YBO3", "space_group": "Cmcm", "share_of_atoms": 0.375, "formation_energy_eV_per_atom": -3.377, "structure_is_from": "the Materials Project"}, {"formula": "BaB2O4", "space_group": "P2_1/c", "share_of_atoms": 0.175, "formation_energy_eV_per_atom": -2.903, "structure_is_from": "our own calculations"}, {"formula": "O2", "space_group": "C2/m", "share_of_atoms": 0.05, "formation_energy_eV_per_atom": -0.028, "structure_is_from": "the Materials Project"}], "energy_above_that_mixture_meV_per_atom": 103}, "structure": {"cell": {"a": 8.376, "b": 9.908, "c": 6.867, "beta": 110.09}, "sites": [["Ba", "4e", 0, 0.1378, 0.25], ["Y", "4e", 0, 0.5888, 0.25], ["B", "8f", 0.2397, 0.3765, 0.2538], ["O", "8f", 0.0835, 0.3839, 0.0989], ["O", "8f", 0.1722, 0.2415, 0.708], ["O", "8f", 0.2101, 0.0134, 0.6209]], "relaxed_in": "r²SCAN", "before_relaxation": {"source": "a calculated one from the Alexandria database", "space_group": "C2/c", "cell": {"a": 8.427, "b": 10.042, "c": 6.983, "beta": 110.17}, "sites": [["Ba", "4e", 0, 0.137, 0.25], ["Y", "4e", 0, 0.5885, 0.25], ["B", "8f", 0.24, 0.3743, 0.2514], ["O", "8f", 0.0838, 0.3839, 0.0968], ["O", "8f", 0.174, 0.244, 0.7114], ["O", "8f", 0.2089, 0.0166, 0.6238]]}}, "notes_on_the_results": {"notes": ["The states at the Fermi level are averaged over about 0.1 eV. Its bands overlap so little that this average may be what gives it most of them, so they and the Sommerfeld coefficient are only rough.", "Through its 10 O, Ba shares edges with 4 Ba, 5 Y and 4 B, and corners with 2 Y and 2 B. Through its 8 O, Y shares edges with 5 Ba, 2 Y and 2 B, and corners with 2 Ba and 4 B. Through its 3 O, B shares edges with 2 Ba and 1 Y, and corners with 1 Ba and 2 Y.", "The BaB₂O₄ in the mixture lies 8 meV per atom below a measured form, which is in space group R3c (COD 2015570).", "The magnetic order is undecided, since a rougher run with opposed spins, which are slight within the atomic spheres, ended near or below parallel spins and wasn't followed up.", "It has no gap, as the valence and conduction bands overlap, by at least 0.18 eV. The crystal's carriers and moments are those of holes in its anions' p bands. A functional without exact exchange spreads such holes too far, and so can a hybrid on the same symmetric structure. A real crystal would probably trap them, on single anions or in bonds between two, and not be a magnetic metal."]}, "run_times": {"relaxation_and_ground_state": ["The learned potential PET-MAD, first guess at the structure, which DFT may not use (20 atoms): 10 s on 4 vCPUs (AMD EPYC).", "r²SCAN single point, 2 runs (20 atoms): 14 s (45 k-points, spin-polarised) and 14 s (96 k-points, light settings) on 4 vCPUs (AMD EPYC).", "r²SCAN single point, 12 runs: from 11 s (20 atoms, 96 k-points, spin-polarised, light settings) to 27 s (40 atoms, 64 k-points, spin-polarised, light settings) on 16 vCPUs, summing to 3.5 min.", "r²SCAN relaxation, 2 runs (20 atoms, 160 k-points): 13 s (5 steps) and 35 s (spin-polarised, 7 steps) on 16 vCPUs (AMD EPYC).", "r²SCAN single point with band energies, 4 runs (20 atoms, 360 k-points, spin-polarised): from 20 s (bands at 15 k-points) to 50 s (bands at 222 k-points) on 16 vCPUs (AMD EPYC), summing to 2.0 min.", "Together these used 1.7 vCPU-hours."]}}